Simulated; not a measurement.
{"material": "amorphous SiO₂/largely crystalline HfO₂ with an oxide layer of 75% Al and 25% B", "family": "dipole layers between amorphous silica and largely crystalline hafnia", "design": {"dopant": "Al", "codopant": "B", "share": 25}, "added_cations_1e14_per_cm2": {"Al": 5.44, "B": 1.81}, "method": "Learned potentials made this structure. NEP89 quenched the two films, and PET-MAD relaxed them, and then, with every mass set to 25 u, melted the middle of the stack at 5000 K, held it at 3200 K for 4.5 ps, cooled it to 1400 K in 9 ps and then to 100 K, and relaxed it. r²SCAN at 500 eV (PAW, Γ point, dipole correction) then relaxed it for up to 12 steps, towards 0.12 eV/Å. Atoms tagged 0 stayed where the potentials put them, and those tagged 2 moved as one body. The undoped stacks' and crystalline oxides' values were calculated beforehand in the DFT code, with the same PAW files. A threshold shift is the vacuum step of a blank, which is the same stack with a layer of HfO₂, less this stack's.", "check_against_measurements": "This method missed its check: for six elements, differences between mean shifts were 0.32 V off, where 0.25 was allowed and predicting no change gives 0.44. That supports a large change's direction, and not its size. The other quantities are unchecked. Measured with Al alone, in other stacks: +40 mV for each 10¹⁴/cm² (Suarez-Segovia et al., IEEE Electron Device Letters), and +0.12 V for 0.56 nm of its oxide (Zheng et al., IEEE Transactions on Electron Devices, 2022). No measured shift was compared for B.", "limits": "There is no silicon channel, gate metal or fixed charge, and the layer was put at the interface by hand. The potentials have no explicit long-range electrostatics. PET-MAD's energies favour large dipoles more than r²SCAN's do, so it probably exaggerates differences between layers. The slab's free faces can set its gap. The melt's height is fixed by an assumed volume for each oxide, which the added thickness mostly repeats.", "note": "This is one small glass. Its step scatters from glass to glass by 0.6 to 1.2 V, depending on the layer, so only the mean of many is a prediction. A state's shares are as the DFT code divides it among the atoms, and another division would give other shares.", "zero_of_the_shifts": "The blank only adds HfO₂ to HfO₂, which should shift nothing, yet its vacuum step lies 0.26 ± 0.05 V from that of the stack with no layer, for an unknown cause. So the zero of these shifts is unsure by about that much, and those from the blank were mostly more negative than the measured ones.", "threshold_shift_of_all_cells_V": {"mean": 0.13, "standard_error": 0.077, "cells": 128, "mean_from_the_stack_with_no_layer": 0.394}, "r2SCAN": {"vacuum_step_hafnia_less_silica_eV": -2.477, "slab_gap_eV": 3.404, "highest_filled_state_shares": {"Si": 0.02, "O": 0.96, "Hf": 0.01, "Al": 0.02, "B": 0.0}, "lowest_empty_state_shares": {"Si": 0.0, "O": 0.46, "Hf": 0.54, "Al": 0.0, "B": 0.0}, "threshold_shift_V": 0.544, "largest_force_left_eV_per_angstrom": 0.053, "dopants": {"Al": {"effective_coordination_number": 4.07, "oxygen_bond_angstrom": 1.792, "share_of_its_oxygens_on_Si": 0.29, "share_of_its_oxygens_on_Hf": 0.71}, "B": {"effective_coordination_number": 3.16, "oxygen_bond_angstrom": 1.418, "share_of_its_oxygens_on_Si": 0.33, "share_of_its_oxygens_on_Hf": 0.33}}, "Si_O_Si_bridges": 42, "oxygens_on_one_Si": 12, "O_O_bonds": 0}, "structure_from_the_learned_potentials": {"cell_angstrom": [10.5, 10.5, 29.0], "elements": "Si O O O O Si Si O O O Si O Si O O Si Si O Si Si O O O O O O O Si O O Si O O O O O O O Si O Si Si O O Si O Si O O O O Si O O O O Si O O O Si O O Si O O Si O O Si Si Si O Hf Hf O O O O O O O O Hf O Hf O O O O O Hf O Hf O Hf O O O O O Hf Hf O O Hf Hf O O O O O Hf Hf O O O O Hf Hf O O O O Hf Hf O O O O Hf Hf O O Hf Hf O Hf Hf O O O Hf O Al O Al O O O O O Al B O Al B O O O O Al Al O", "tags": "00000101101101110010101010110010110000110110010101101101111000011010010022122212111111222121212112212111221211122211112212211211122222211221221111111111111111111111", "positions_angstrom": [[2.89, 8.423, 5.991], [7.888, 6.806, 6.339], [8.286, 2.009, 7.317], [9.665, 8.575, 5.843], [4.387, 8.602, 5.416], [5.305, 3.227, 14.735], [6.776, 9.222, 8.872], [4.265, 3.414, 10.218], [0.192, 5.655, 12.883], [8.072, 8.752, 8.008], [9.352, 10.182, 12.577], [10.228, 3.92, 9.726], [1.938, 3.24, 7.058], [7.32, 0.002, 9.692], [8.169, 6.329, 13.523], [9.518, 5.333, 9.986], [1.843, 8.073, 8.532], [3.144, 2.26, 6.578], [8.672, 7.693, 14.28], [1.388, 6.0, 6.533], [6.188, 1.953, 10.768], [4.971, 0.527, 5.826], [2.211, 7.112, 12.114], [1.742, 9.541, 5.634], [8.592, 5.095, 11.306], [8.966, 5.626, 8.527], [0.183, 6.388, 10.441], [9.123, 5.235, 12.848], [0.643, 9.047, 7.991], [0.4, 2.81, 6.754], [10.213, 1.265, 10.397], [2.182, 4.626, 6.295], [6.185, 8.747, 12.708], [9.168, 3.896, 13.778], [7.006, 9.18, 5.581], [5.868, 2.868, 6.27], [1.496, 6.551, 8.064], [10.315, 5.756, 6.235], [2.595, 8.589, 11.529], [6.373, 8.13, 10.018], [8.16, 8.385, 6.414], [7.49, 1.041, 10.92], [7.866, 0.315, 12.344], [10.125, 0.452, 6.363], [8.85, 5.644, 6.904], [1.072, 2.083, 10.822], [0.329, 9.528, 6.453], [1.926, 8.52, 10.05], [4.987, 1.571, 8.329], [8.802, 1.983, 10.727], [5.437, 6.388, 11.896], [9.874, 1.693, 7.335], [10.154, 10.323, 11.144], [4.15, 8.649, 11.194], [2.157, 7.042, 5.556], [7.439, 8.308, 15.05], [5.593, 7.948, 11.459], [1.896, 4.558, 11.113], [9.322, 8.692, 13.145], [5.635, 9.435, 7.746], [4.702, 1.822, 6.737], [6.578, 3.609, 8.632], [3.113, 8.473, 7.608], [1.185, 5.986, 11.677], [7.572, 0.889, 16.895], [1.97, 3.516, 8.643], [1.227, 3.501, 10.035], [10.328, 1.296, 8.82], [8.047, 4.34, 6.44], [5.479, 2.676, 9.479], [7.188, 3.207, 7.162], [5.518, 9.542, 6.132], [3.498, 2.089, 21.757], [10.497, 0.619, 23.15], [0.414, 7.133, 16.864], [6.994, 2.088, 21.761], [5.243, 4.576, 23.527], [5.249, 7.017, 23.578], [5.16, 8.303, 19.908], [5.25, 9.826, 23.523], [10.324, 8.768, 17.666], [2.407, 7.247, 16.845], [8.945, 8.516, 19.994], [3.506, 7.702, 18.878], [5.298, 4.848, 15.032], [0.013, 2.263, 19.231], [10.495, 4.616, 21.57], [10.492, 7.34, 21.764], [0.003, 9.868, 21.566], [7.558, 8.922, 17.67], [1.75, 9.823, 23.521], [2.105, 2.775, 16.275], [3.495, 4.617, 21.571], [3.413, 0.65, 19.404], [10.496, 2.091, 21.764], [7.104, 4.18, 19.209], [1.346, 0.838, 19.855], [3.496, 7.338, 21.767], [8.744, 4.576, 23.525], [7.368, 6.063, 19.01], [7.0, 7.336, 21.758], [3.611, 3.411, 12.15], [4.002, 6.14, 16.194], [2.902, 5.763, 19.264], [1.75, 1.764, 23.573], [3.498, 0.618, 23.148], [0.286, 9.581, 19.432], [8.742, 7.02, 23.585], [1.532, 7.817, 19.951], [8.829, 3.243, 19.943], [5.044, 0.42, 18.352], [3.502, 9.862, 21.566], [6.996, 5.87, 23.154], [8.744, 3.206, 22.052], [5.109, 3.683, 19.568], [2.631, 2.003, 12.994], [0.539, 2.756, 17.474], [9.718, 10.355, 15.743], [6.995, 0.621, 23.152], [8.745, 8.456, 22.049], [3.08, 2.247, 18.249], [1.743, 4.572, 23.526], [8.75, 9.829, 23.517], [4.191, 2.335, 15.611], [5.58, 0.853, 16.512], [1.745, 8.454, 22.049], [2.644, 9.544, 18.593], [9.577, 0.518, 18.65], [0.031, 5.826, 18.32], [5.244, 1.769, 23.58], [5.245, 3.208, 22.052], [5.249, 8.454, 22.051], [1.74, 7.015, 23.579], [6.996, 9.866, 21.569], [10.491, 5.868, 23.155], [7.121, 7.975, 19.226], [1.619, 3.682, 19.9], [1.747, 3.206, 22.05], [3.493, 5.868, 23.157], [7.72, 3.615, 17.465], [8.744, 1.769, 23.579], [6.997, 4.614, 21.57], [0.993, 5.739, 19.952], [5.176, 9.937, 15.35], [5.854, 8.645, 14.408], [10.344, 0.638, 13.526], [8.058, 2.442, 16.252], [5.29, 3.098, 13.147], [4.927, 6.948, 17.643], [1.33, 1.051, 15.229], [0.837, 3.785, 14.991], [9.568, 2.216, 15.287], [3.389, 3.978, 18.879], [10.106, 3.383, 14.647], [9.868, 7.174, 15.256], [8.786, 10.09, 17.204], [10.342, 0.842, 15.085], [6.607, 2.451, 15.279], [4.679, 7.254, 14.58], [3.367, 4.987, 13.29], [3.146, 4.457, 17.021], [1.711, 0.645, 13.449], [4.84, 5.893, 13.44], [2.113, 9.71, 12.561]]}, "structure_after_r2SCAN": {"cell_angstrom": [10.5, 10.5, 29.0], "elements": "Si O O O O Si Si O O O Si O Si O O Si Si O Si Si O O O O O O O Si O O Si O O O O O O O Si O Si Si O O Si O Si O O O O Si O O O O Si O O O Si O O Si O O Si O O Si Si Si O Hf Hf O O O O O O O O Hf O Hf O O O O O Hf O Hf O Hf O O O O O Hf Hf O O Hf Hf O O O O O Hf Hf O O O O Hf Hf O O O O Hf Hf O O O O Hf Hf O O Hf Hf O Hf Hf O O O Hf O Al O Al O O O O O Al B O Al B O O O O Al Al O", "tags": "00000101101101110010101010110010110000110110010101101101111000011010010022122212111111222121212112212111221211122211112212211211122222211221221111111111111111111111", "positions_angstrom": [[2.89, 8.423, 5.991], [7.888, 6.806, 6.339], [8.286, 2.009, 7.317], [9.665, 8.575, 5.843], [4.387, 8.602, 5.416], [5.435, 3.212, 14.685], [6.776, 9.222, 8.872], [4.288, 3.427, 10.21], [0.236, 5.661, 12.873], [8.072, 8.752, 8.008], [9.412, 10.194, 12.562], [10.25, 3.941, 9.752], [1.938, 3.24, 7.058], [7.331, -0.022, 9.722], [8.239, 6.34, 13.551], [9.526, 5.351, 9.984], [1.843, 8.073, 8.532], [3.144, 2.26, 6.578], [8.784, 7.714, 14.263], [1.388, 6.0, 6.533], [6.201, 1.939, 10.76], [4.971, 0.527, 5.826], [2.239, 7.115, 12.103], [1.742, 9.541, 5.634], [8.617, 5.114, 11.321], [8.966, 5.626, 8.527], [0.189, 6.414, 10.436], [9.171, 5.239, 12.854], [0.643, 9.047, 7.991], [0.4, 2.81, 6.754], [10.226, 1.279, 10.391], [2.182, 4.626, 6.295], [6.301, 8.713, 12.665], [9.239, 3.905, 13.796], [7.006, 9.18, 5.581], [5.868, 2.868, 6.27], [1.496, 6.551, 8.064], [10.315, 5.756, 6.235], [2.65, 8.583, 11.516], [6.388, 8.097, 9.984], [8.16, 8.385, 6.414], [7.508, 1.033, 10.93], [7.92, 0.33, 12.365], [10.125, 0.452, 6.363], [8.85, 5.644, 6.904], [1.079, 2.099, 10.835], [0.329, 9.528, 6.453], [1.978, 8.531, 10.044], [4.987, 1.571, 8.329], [8.812, 1.987, 10.73], [5.529, 6.348, 11.877], [9.874, 1.693, 7.335], [10.185, 10.33, 11.122], [4.211, 8.614, 11.227], [2.157, 7.042, 5.556], [7.571, 8.369, 15.033], [5.66, 7.911, 11.439], [1.933, 4.579, 11.112], [9.417, 8.694, 13.107], [5.635, 9.435, 7.746], [4.702, 1.822, 6.737], [6.578, 3.609, 8.632], [3.113, 8.473, 7.608], [1.204, 6.006, 11.651], [7.698, 0.858, 16.853], [1.97, 3.516, 8.643], [1.247, 3.514, 10.041], [10.328, 1.296, 8.82], [8.047, 4.34, 6.44], [5.494, 2.669, 9.472], [7.188, 3.207, 7.162], [5.518, 9.542, 6.132], [3.698, 2.063, 21.716], [10.698, 0.593, 23.109], [0.567, 7.106, 16.803], [7.194, 2.062, 21.72], [5.443, 4.55, 23.486], [5.449, 6.991, 23.537], [5.352, 8.274, 19.878], [5.45, 9.8, 23.482], [10.526, 8.735, 17.626], [2.552, 7.222, 16.801], [9.147, 8.482, 19.964], [3.697, 7.678, 18.847], [5.454, 4.821, 15.018], [0.195, 2.232, 19.182], [10.695, 4.59, 21.529], [10.692, 7.314, 21.724], [0.203, 9.842, 21.525], [7.764, 8.876, 17.654], [1.951, 9.797, 23.48], [2.239, 2.775, 16.19], [3.695, 4.591, 21.53], [3.601, 0.635, 19.36], [10.696, 2.065, 21.723], [7.29, 4.155, 19.172], [1.529, 0.816, 19.806], [3.696, 7.312, 21.726], [8.944, 4.55, 23.484], [7.556, 6.036, 18.979], [7.2, 7.31, 21.717], [3.67, 3.465, 12.14], [4.15, 6.132, 16.151], [3.094, 5.732, 19.222], [1.95, 1.738, 23.532], [3.699, 0.592, 23.107], [0.489, 9.555, 19.38], [8.942, 6.994, 23.544], [1.728, 7.786, 19.92], [9.018, 3.222, 19.905], [5.219, 0.376, 18.311], [3.702, 9.836, 21.525], [7.196, 5.844, 23.113], [8.944, 3.18, 22.011], [5.29, 3.66, 19.516], [2.725, 2.031, 12.976], [0.714, 2.738, 17.433], [9.874, 10.342, 15.726], [7.195, 0.595, 23.111], [8.946, 8.43, 22.008], [3.255, 2.216, 18.186], [1.944, 4.546, 23.485], [8.95, 9.803, 23.476], [4.323, 2.318, 15.557], [5.704, 0.84, 16.456], [1.946, 8.428, 22.008], [2.822, 9.519, 18.572], [9.758, 0.493, 18.605], [0.234, 5.796, 18.275], [5.444, 1.743, 23.539], [5.445, 3.182, 22.011], [5.449, 8.428, 22.01], [1.94, 6.989, 23.538], [7.197, 9.84, 21.528], [10.691, 5.842, 23.114], [7.317, 7.951, 19.208], [1.813, 3.653, 19.855], [1.947, 3.18, 22.009], [3.693, 5.842, 23.116], [7.856, 3.589, 17.416], [8.944, 1.743, 23.538], [7.197, 4.588, 21.529], [1.188, 5.714, 19.903], [5.284, 9.928, 15.302], [5.986, 8.64, 14.368], [10.428, 0.646, 13.5], [8.172, 2.412, 16.202], [5.383, 3.146, 13.091], [5.084, 6.918, 17.603], [1.455, 1.049, 15.176], [0.944, 3.797, 14.947], [9.699, 2.206, 15.269], [3.561, 3.944, 18.805], [10.208, 3.385, 14.628], [9.998, 7.199, 15.218], [8.94, 10.079, 17.172], [10.466, 0.837, 15.049], [6.734, 2.417, 15.214], [4.847, 7.237, 14.557], [3.465, 5.008, 13.344], [3.291, 4.437, 16.968], [1.796, 0.666, 13.39], [4.98, 5.857, 13.433], [2.185, 9.72, 12.54]]}, "run_times": ["melt and quench of 2 cells with the learned potential PET-MAD, 64 runs (164 atoms): 2,180 to 7,327 s each on 4 vCPUs (AMD EPYC, Intel Xeon).", "r²SCAN relaxation, 128 runs (164 atoms): 112 to 1,046 s each on 16 vCPUs (AMD EPYC, Intel Xeon).", "HSE06 single point, 4 runs (164 atoms): 366 to 703 s each on 16 vCPUs (AMD EPYC)."]}